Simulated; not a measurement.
{"material": "amorphous SiO₂/largely crystalline HfO₂ with an oxide layer of 75% Ti and 25% Te", "family": "dipole layers between amorphous silica and largely crystalline hafnia", "design": {"dopant": "Ti", "codopant": "Te", "share": 25}, "added_cations_1e14_per_cm2": {"Te": 1.81, "Ti": 5.44}, "method": "Learned potentials made this structure. NEP89 quenched the two films, and PET-MAD relaxed them, and then, with every mass set to 25 u, melted the middle of the stack at 5000 K, held it at 3200 K for 4.5 ps, cooled it to 1400 K in 9 ps and then to 100 K, and relaxed it. r²SCAN at 500 eV (PAW, Γ point, dipole correction) then relaxed it for up to 12 steps, towards 0.12 eV/Å. Atoms tagged 0 stayed where the potentials put them, and those tagged 2 moved as one body. The undoped stacks' and crystalline oxides' values were calculated beforehand in the DFT code, with the same PAW files. A threshold shift is the vacuum step of a blank, which is the same stack with a layer of HfO₂, less this stack's.", "check_against_measurements": "This method missed its check: for six elements, differences between mean shifts were 0.32 V off, where 0.25 was allowed and predicting no change gives 0.44. That supports a large change's direction, and not its size. The other quantities are unchecked. No measured shift was compared for Te. Measured with Ti alone, in other stacks: about +0.25 V for 1 nm of its oxide (Maeng et al., Applied Physics Letters 96, 082905, 2010).", "limits": "There is no silicon channel, gate metal or fixed charge, and the layer was put at the interface by hand. The potentials have no explicit long-range electrostatics. PET-MAD's energies favour large dipoles more than r²SCAN's do, so it probably exaggerates differences between layers. The slab's free faces can set its gap. The melt's height is fixed by an assumed volume for each oxide, which the added thickness mostly repeats.", "note": "This is one small glass. Its step scatters from glass to glass by 0.6 to 1.2 V, depending on the layer, so only the mean of many is a prediction. A state's shares are as the DFT code divides it among the atoms, and another division would give other shares.", "zero_of_the_shifts": "The blank only adds HfO₂ to HfO₂, which should shift nothing, yet its vacuum step lies 0.26 ± 0.05 V from that of the stack with no layer, for an unknown cause. So the zero of these shifts is unsure by about that much, and those from the blank were mostly more negative than the measured ones.", "threshold_shift_of_all_cells_V": {"mean": -0.373, "standard_error": 0.063, "cells": 126, "mean_from_the_stack_with_no_layer": -0.104}, "r2SCAN": {"vacuum_step_hafnia_less_silica_eV": -1.317, "slab_gap_eV": 2.799, "highest_filled_state_shares": {"O": 0.89, "Si": 0.0, "Hf": 0.05, "Ti": 0.0, "Te": 0.06}, "lowest_empty_state_shares": {"O": 0.21, "Si": 0.01, "Hf": 0.0, "Ti": 0.77, "Te": 0.0}, "threshold_shift_V": -0.111, "largest_force_left_eV_per_angstrom": 0.149, "dopants": {"Te": {"effective_coordination_number": 3.38, "oxygen_bond_angstrom": 1.924, "share_of_its_oxygens_on_Si": 0.0, "share_of_its_oxygens_on_Hf": 1.0}, "Ti": {"effective_coordination_number": 4.02, "oxygen_bond_angstrom": 1.833, "share_of_its_oxygens_on_Si": 0.62, "share_of_its_oxygens_on_Hf": 0.29}}, "Si_O_Si_bridges": 40, "oxygens_on_one_Si": 16, "O_O_bonds": 0}, "structure_from_the_learned_potentials": {"cell_angstrom": [10.5, 10.5, 29.0], "elements": "O Si Si Si O O O Si O O O Si Si O Si O Si Si Si O Si O O Si O O O Si Si O O O O O Si O O Si O O Si O O O O Si O O Si O O O O Si O Si O O O Si Si O O Si O O O O O O O O O O O O O O O Hf O O O Hf O O O Hf O O Hf O Hf O O O O Hf O O O Hf O O Hf O O Hf Hf Hf O O O Hf O Hf O O O O O Hf Hf Hf Hf O O O Hf Hf O O Hf O O O Hf Hf Hf O Hf O O O O O O O O Ti O O O O Ti Ti Ti O Te O O Ti O O Ti O Te O", "tags": "001111000001101110010001101001100011101001111100110101001111100011011110122121111112121212212111211222211221211221212212121221111222122211212221111111111111111111111111", "positions_angstrom": [[3.377, 3.662, 5.748], [4.443, 4.417, 6.732], [6.924, 6.221, 8.934], [5.385, 9.949, 12.341], [5.997, 4.004, 13.099], [1.264, 4.478, 12.486], [4.053, 10.207, 8.197], [3.452, 9.07, 7.194], [10.32, 10.194, 5.562], [0.429, 7.787, 6.845], [9.6, 4.135, 7.06], [1.427, 6.628, 15.357], [5.055, 0.41, 9.308], [0.727, 4.237, 5.105], [6.744, 0.933, 14.436], [4.912, 10.278, 10.813], [10.488, 5.349, 12.928], [1.226, 7.245, 8.194], [0.24, 4.218, 8.178], [8.298, 1.052, 13.835], [5.361, 7.169, 6.677], [0.87, 9.965, 8.017], [9.397, 2.346, 5.071], [9.553, 7.269, 10.509], [0.774, 1.216, 9.876], [4.699, 8.564, 6.29], [8.127, 2.213, 9.472], [9.644, 3.925, 5.473], [10.428, 0.563, 8.692], [0.96, 8.077, 15.875], [9.107, 10.306, 9.186], [4.219, 6.012, 6.61], [7.773, 5.666, 7.704], [6.551, 6.678, 5.685], [0.556, 1.415, 11.462], [5.118, 2.047, 9.462], [10.128, 3.911, 9.599], [0.819, 9.331, 6.517], [5.622, 0.785, 13.248], [2.749, 7.837, 8.032], [1.814, 3.294, 5.951], [8.082, 6.833, 9.894], [0.052, 0.172, 12.34], [2.918, 6.85, 14.746], [4.261, 3.892, 11.0], [1.912, 3.155, 13.152], [6.019, 4.172, 6.34], [0.948, 5.666, 8.29], [7.81, 0.619, 9.684], [6.571, 0.08, 8.818], [9.992, 1.498, 7.439], [0.3, 7.661, 9.521], [1.41, 1.772, 5.541], [4.976, 3.689, 9.57], [2.364, 9.515, 6.066], [7.235, 5.285, 6.195], [6.754, 9.048, 12.688], [1.945, 1.989, 12.026], [10.014, 6.142, 11.6], [8.97, 3.192, 10.444], [4.53, 4.361, 12.518], [4.112, 3.984, 8.257], [5.928, 7.349, 8.204], [10.37, 1.303, 5.857], [6.088, 4.926, 9.524], [9.804, 2.449, 11.615], [1.483, 3.366, 7.549], [9.211, 8.599, 11.337], [4.418, 5.981, 12.577], [7.97, 4.228, 11.138], [3.451, 3.584, 13.467], [8.346, 4.826, 5.078], [1.026, 2.65, 14.403], [3.351, 5.415, 22.111], [10.35, 0.164, 22.108], [7.592, 6.476, 13.138], [6.85, 7.942, 21.921], [1.47, 5.505, 16.493], [1.543, 6.854, 20.219], [3.427, 8.034, 19.803], [8.953, 2.453, 16.166], [1.532, 1.55, 20.419], [9.3, 4.358, 13.533], [10.351, 3.941, 23.497], [2.964, 3.692, 17.936], [8.599, 2.647, 23.868], [8.6, 2.008, 20.191], [1.6, 1.278, 22.391], [4.996, 9.315, 19.878], [5.1, 7.9, 23.877], [3.351, 3.939, 23.494], [8.102, 7.821, 16.008], [5.102, 1.276, 22.391], [10.314, 6.922, 18.186], [1.745, 9.271, 19.377], [5.168, 1.484, 20.193], [3.349, 2.688, 21.908], [9.781, 8.983, 16.038], [4.374, 1.532, 16.619], [1.604, 5.087, 23.928], [3.35, 0.161, 22.105], [8.601, 6.533, 22.408], [1.6, 2.647, 23.862], [0.536, 1.626, 18.124], [5.143, 0.386, 18.328], [8.601, 10.344, 23.925], [10.351, 5.417, 22.116], [5.202, 5.488, 18.681], [10.35, 9.196, 23.504], [10.473, 2.702, 19.75], [5.152, 6.778, 20.303], [5.101, 2.646, 23.863], [10.343, 2.692, 21.91], [8.592, 5.771, 18.178], [5.101, 5.086, 23.927], [6.165, 8.564, 16.679], [10.342, 7.944, 21.922], [8.598, 7.901, 23.883], [5.369, 4.283, 16.882], [6.849, 2.69, 21.908], [7.167, 4.591, 19.044], [8.6, 1.28, 22.394], [6.754, 2.819, 19.847], [5.103, 6.528, 22.405], [6.852, 3.939, 23.496], [10.198, 9.562, 17.956], [5.695, 7.522, 14.884], [4.86, 3.966, 19.882], [6.939, 8.383, 19.843], [3.351, 9.195, 23.5], [6.853, 5.415, 22.113], [1.602, 10.342, 23.922], [1.429, 5.51, 18.538], [5.1, 10.342, 23.923], [1.598, 7.9, 23.875], [8.602, 5.088, 23.929], [10.247, 8.286, 19.733], [3.189, 2.665, 19.818], [6.851, 9.194, 23.503], [8.541, 6.812, 20.103], [1.601, 6.53, 22.405], [6.852, 0.162, 22.108], [3.348, 7.94, 21.92], [10.017, 4.402, 18.661], [7.696, 0.43, 11.27], [7.971, 4.856, 16.514], [6.506, 2.368, 15.163], [6.705, 10.092, 15.37], [6.631, 2.005, 18.003], [9.854, 1.797, 14.798], [1.654, 4.04, 19.954], [4.192, 8.99, 12.927], [0.407, 6.326, 14.127], [9.065, 8.921, 13.992], [7.473, 7.978, 14.091], [4.264, 7.364, 13.729], [7.296, 3.173, 16.598], [8.635, 9.334, 20.17], [1.547, 0.055, 17.845], [3.171, 0.913, 18.73], [10.427, 0.289, 15.486], [7.649, 4.716, 12.829], [3.4, 6.487, 18.422], [4.428, 9.25, 17.289], [8.844, 9.963, 12.387], [6.601, 7.046, 18.127], [3.832, 3.267, 16.285], [6.88, 9.696, 18.181]]}, "structure_after_r2SCAN": {"cell_angstrom": [10.5, 10.5, 29.0], "elements": "O Si Si Si O O O Si O O O Si Si O Si O Si Si Si O Si O O Si O O O Si Si O O O O O Si O O Si O O Si O O O O Si O O Si O O O O Si O Si O O O Si Si O O Si O O O O O O O O O O O O O O O Hf O O O Hf O O O Hf O O Hf O Hf O O O O Hf O O O Hf O O Hf O O Hf Hf Hf O O O Hf O Hf O O O O O Hf Hf Hf Hf O O O Hf Hf O O Hf O O O Hf Hf Hf O Hf O O O O O O O O Ti O O O O Ti Ti Ti O Te O O Ti O O Ti O Te O", "tags": "001111000001101110010001101001100011101001111100110101001111100011011110122121111112121212212111211222211221211221212212121221111222122211212221111111111111111111111111", "positions_angstrom": [[3.377, 3.662, 5.748], [4.443, 4.417, 6.732], [6.913, 6.229, 8.931], [5.126, 10.018, 12.346], [5.9, 4.126, 13.074], [1.194, 4.658, 12.71], [4.053, 10.207, 8.197], [3.452, 9.07, 7.194], [10.32, 10.194, 5.562], [0.429, 7.787, 6.845], [9.6, 4.135, 7.06], [0.946, 7.168, 15.363], [5.005, 0.465, 9.318], [0.727, 4.237, 5.105], [6.485, 1.238, 14.351], [4.784, 10.304, 10.789], [10.363, 5.51, 12.998], [1.226, 7.245, 8.194], [0.24, 4.218, 8.178], [7.991, 1.511, 13.749], [5.361, 7.169, 6.677], [0.87, 9.965, 8.017], [9.397, 2.346, 5.071], [9.523, 7.299, 10.504], [0.709, 1.209, 9.934], [4.699, 8.564, 6.29], [8.073, 2.249, 9.545], [9.644, 3.925, 5.473], [10.428, 0.563, 8.692], [0.464, 8.63, 15.812], [9.079, 10.34, 9.185], [4.219, 6.012, 6.61], [7.773, 5.666, 7.704], [6.551, 6.678, 5.685], [0.456, 1.465, 11.515], [5.045, 2.1, 9.55], [10.097, 3.917, 9.593], [0.819, 9.331, 6.517], [5.382, 0.892, 13.187], [2.749, 7.837, 8.032], [1.814, 3.294, 5.951], [8.058, 6.882, 9.878], [-0.075, 0.223, 12.393], [2.496, 7.264, 14.871], [4.172, 4.052, 11.037], [1.777, 3.244, 13.262], [6.019, 4.172, 6.34], [0.948, 5.666, 8.29], [7.79, 0.648, 9.718], [6.529, 0.152, 8.858], [9.992, 1.498, 7.439], [0.276, 7.673, 9.518], [1.41, 1.772, 5.541], [4.914, 3.75, 9.625], [2.364, 9.515, 6.066], [7.235, 5.285, 6.195], [6.432, 9.066, 12.72], [1.803, 2.107, 12.102], [9.934, 6.142, 11.575], [8.918, 3.268, 10.474], [4.382, 4.456, 12.599], [4.112, 3.984, 8.257], [5.928, 7.349, 8.204], [10.37, 1.303, 5.857], [6.055, 4.963, 9.543], [9.732, 2.529, 11.661], [1.483, 3.366, 7.549], [9.179, 8.583, 11.416], [4.158, 6.056, 12.823], [7.932, 4.329, 11.156], [3.35, 3.603, 13.54], [8.346, 4.826, 5.078], [0.823, 2.754, 14.47], [2.473, 6.32, 22.191], [9.472, 1.07, 22.188], [7.359, 6.594, 13.305], [5.972, 8.848, 22.001], [0.784, 6.142, 16.574], [0.596, 7.701, 20.288], [2.514, 8.863, 19.922], [8.581, 2.985, 16.089], [0.694, 2.402, 20.486], [9.18, 4.504, 13.594], [9.473, 4.846, 23.577], [1.967, 4.495, 18.076], [7.721, 3.553, 23.948], [7.745, 2.91, 20.309], [0.722, 2.183, 22.47], [4.047, 10.127, 19.638], [4.222, 8.805, 23.956], [2.473, 4.845, 23.573], [7.562, 8.065, 16.234], [4.224, 2.182, 22.471], [9.476, 7.758, 18.079], [0.89, 10.147, 19.505], [4.333, 2.344, 20.22], [2.471, 3.594, 21.987], [9.218, 9.305, 16.261], [3.756, 2.756, 16.825], [0.726, 5.993, 24.007], [2.472, 1.067, 22.185], [7.722, 7.438, 22.488], [0.722, 3.552, 23.941], [-0.375, 2.385, 18.261], [4.37, 1.251, 18.219], [7.723, 11.249, 24.004], [9.473, 6.322, 22.195], [4.358, 6.371, 18.77], [9.472, 10.102, 23.583], [9.62, 3.577, 19.843], [4.29, 7.69, 20.398], [4.223, 3.552, 23.943], [9.465, 3.598, 21.99], [7.684, 6.566, 18.029], [4.223, 5.992, 24.006], [5.528, 9.331, 16.641], [9.464, 8.849, 22.002], [7.72, 8.806, 23.963], [4.21, 5.52, 16.92], [5.971, 3.596, 21.988], [6.298, 5.513, 19.145], [7.722, 2.186, 22.473], [5.905, 3.701, 19.9], [4.225, 7.434, 22.484], [5.974, 4.845, 23.576], [9.394, 10.296, 18.031], [5.258, 7.944, 14.974], [3.994, 4.806, 19.91], [6.088, 9.216, 19.872], [2.473, 10.101, 23.58], [5.975, 6.321, 22.193], [0.724, 11.248, 24.002], [0.577, 6.288, 18.632], [4.222, 11.248, 24.002], [0.72, 8.806, 23.955], [7.724, 5.994, 24.008], [9.341, 9.084, 19.788], [2.361, 3.467, 19.875], [5.973, 10.1, 23.582], [7.696, 7.692, 20.034], [0.723, 7.435, 22.485], [5.974, 1.068, 22.188], [2.47, 8.846, 21.999], [9.154, 5.25, 18.691], [7.656, 0.389, 11.297], [7.11, 5.234, 16.592], [6.051, 2.529, 15.224], [6.599, 10.4, 15.304], [6.034, 2.755, 18.097], [9.49, 2.166, 14.772], [0.772, 4.894, 20.098], [3.853, 9.127, 12.874], [0.099, 6.685, 14.065], [8.668, 9.082, 14.138], [7.079, 8.119, 14.22], [3.889, 7.57, 13.81], [6.901, 3.452, 16.562], [7.76, 10.179, 20.262], [0.695, 0.877, 17.959], [2.361, 1.736, 18.706], [9.787, 0.649, 15.552], [7.533, 4.865, 12.832], [2.499, 7.356, 18.551], [3.912, 10.357, 16.82], [8.763, 9.95, 12.44], [5.75, 7.862, 18.15], [2.864, 4.312, 16.404], [6.108, 10.471, 18.184]]}, "run_times": ["melt and quench of 2 cells with the learned potential PET-MAD, 64 runs (168 atoms): 2,744 to 5,994 s each on 4 vCPUs (AMD EPYC, Intel Xeon).", "r²SCAN relaxation, 128 runs (168 atoms): 97 to 1,153 s each on 16 vCPUs (AMD EPYC, Intel Xeon).", "HSE06 single point, 4 runs (168 atoms): 422 to 689 s each on 16 vCPUs (AMD EPYC, Intel Xeon)."]}